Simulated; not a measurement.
{"formula": "TaAgAu2", "space_group": "R3m", "property": "orbital make-up of the electronic states", "method": {"name": "r²SCAN, with Löwdin's projections of the states", "program": "our DFT code", "known_error": "In our tests on 61 crystals, our DFT code and VASP agreed within 0.05 eV on a centre and 1 point on a share nine times in ten, but another choice of orbitals often changes a share by 10 to 60% of itself, and typically moves a centre by 0.1 eV, or by 0.3 for an early metal's d and 0.7 for a metal's p."}, "notes": ["Our DFT code projects the states on free atoms' orbitals, made orthogonal by Löwdin's method, and our own script averages over energy, so counts and shares are approximate.", "A shell's centre is the mean energy of the middle 80% of its filled states, over all its element's atoms, and its marks are the means around their 10% and 90% points. Its count includes its share of the bonds, so a formally empty shell has one too.", "Energies are from the Fermi level, and states are counted down to −12 eV, or −17 for Ta 5d. A shell may have gaps between its marks, so its centre is a mean and needn't be a level. Weight in a distant band can pull a mark far out, and the centre too.", "Densities of states are of both spins, and are converged to about 5%, except beside narrow peaks and in dips. Those at the Fermi level are averaged over about 0.1 eV, so beside a steep edge they take in its tail.", "These states are calculated without spin–orbit coupling, which would split Au 5d and Ta 5d."], "caution": "Some of these results are doubtful; see the notes after them.", "values": {"filled_shells": {"Ta 5d": {"electrons_per_atom": 4.1, "centre_eV": -2.53, "lower_mark_eV": -6.2, "upper_mark_eV": -0.4}, "Ag 4d": {"electrons_per_atom": 9.9, "centre_eV": -4.61, "lower_mark_eV": -6.2, "upper_mark_eV": -3.4}, "Au 5d": {"electrons_per_atom": 9.6, "centre_eV": -5.0, "lower_mark_eV": -6.6, "upper_mark_eV": -2.9}}, "states_at_the_fermi_level_per_eV_per_atom": 0.42, "mean_states_per_eV_per_atom_in_ranges_from_the_fermi_level": {"−1.5 to 0 eV": 0.53, "−0.3 to 0 eV": 0.51, "0 to 0.3 eV": 0.42, "0 to 1.5 eV": 0.49}, "shares_at_the_fermi_level_percent": {"Ta 5d": 48, "Au 5d": 10, "Ag 4d": 2, "the rest": 40}, "states_at_the_fermi_level_per_eV_per_atom_of_its_element": {"Ta 5d": 0.82, "Ag 4d": 0.039, "Au 5d": 0.084}}, "structure": {"cell": {"a": 2.944, "c": 28.081}, "sites": [["Ta", "3a", 0, 0, 0], ["Ag", "3a", 0, 0, 0.167], ["Au", "3a", 0, 0, 0.5852], ["Au", "3a", 0, 0, 0.7482]], "relaxed_in": "r²SCAN", "starting_structure": "a calculated one from the Alexandria database"}, "ground_state": {"method": "r²SCAN", "program": "our DFT code", "energy_above_hull_meV_per_atom": 110, "magnetic_order": "none"}, "notes_on_the_results": {"notes": ["Within 1.5 eV of the Fermi level the density of states, per eV and atom and averaged over about 0.1 eV, is highest (0.82) at −1.20 eV. Within 1.5 eV of the Fermi level it is lowest (0.29) at +1.25 eV.", "The rest of the states lies in shells that aren't named, such as most elements' outer s, or in no orbital, as between the atoms. At the Fermi level it is so large that the named shells are a poor description. Most metals' empty p shells aren't projected on, so their neighbours' counts and shares take in part of that weight."]}, "run_times": {"this_property": ["Our DFT code, r²SCAN single point with density of states (4 atoms, 14×14×14 k-mesh, 26×26×26 k-mesh for the density of states): 42 s on 16 vCPUs (Intel Xeon)."]}}